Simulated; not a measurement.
{"material": "amorphous Sc₀.₆Si₀.₄O₁.₀₃N₀.₄₄ on GaN", "family": "amorphous insulators on GaN and silicon carbide", "design": {"channel": "GaN", "host": "Sc", "guest": "Si", "share": 0.4, "nitrogen": 0.3}, "what": "band alignment of amorphous Sc₀.₆Si₀.₄O₁.₀₃N₀.₄₄ on GaN(0001)", "method": "The line-up is the mean of 10 stacks in r²SCAN, and the insulator's edges are the median of 6 vibrating cells in dielectric-dependent PBE0. All were quenched with the learned potential PET-MAD. The channel's edges are HSE06's, with spin–orbit coupling. The code is our DFT code, but for the channel's lattice and spin–orbit shift and the permittivity, which are VASP's. The interfaces are abrupt, with no interlayer. A stack has a gap if r²SCAN gives it over 0.3 eV at its one k-point. The others are averaged in, and the barriers are unsound if they are the majority. The optical permittivity is from r²SCAN in VASP.", "check_against_measurements": {"summary": "Barriers for holes were compared with 18 photoemission values from three groups, mostly of simple oxides on GaN. A change of insulator within one group's values was 0.63 eV off, against 1.03 eV for predicting no change, but among the metal oxides alone it was hardly better than predicting no change. Barriers for electrons failed the same check (1.6 eV off, no better than no change), and oxynitrides, the interface's own dipole and the other properties are unchecked.", "properties": {"barrier for holes": {"bar": "missed, with an error in a change of 0.63 eV, where 0.5 was allowed and predicting no change gives 1.03", "least_change_taken_as_resolved": "0.65 eV"}}, "failed": {"barrier for electrons": "an error in a change of 1.63 eV, against a bar of 0.50 and 1.60 for predicting no change"}}, "known_limit": "Against 12 measured cases on GaN and SiC, ten of this method's conduction edges were within about 0.8 eV, as often high as low. MgO's was about 3 eV too low, and that of an oxide of Al and Ti 1.5 eV too high. So a change in the barrier for electrons between insulators was no better than predicting none.", "caveats": ["By our own rule, a cell is partly crystallised if its cations' strongest Bragg peak is over half a perfect crystal's. Glassy ones have 0.15 to 0.4 of it, and some lie between.", "The hybrid's gaps of these glasses can miss those of real films by about 2 eV either way. Silica's is 9.9 eV against a measured 8.9 (Afanas'ev and Stesmans, 2000), and MgO's barriers on GaN are 2.3 eV for holes and 0.1 for electrons, against a measured 1.2 and 2.8 (Supardan and colleagues, 2019)."], "percent_of_stacks_with_a_gap": 100.0, "channel_gap_ev": 3.154, "values": {"electron_barrier_ev": 2.226, "hole_barrier_ev": -0.091, "insulator_gap_ev": 5.289, "density_g_cm3": 3.23, "optical_permittivity": 3.908}, "standard_errors_of_sampling": {"electron_barrier_ev": 0.139, "hole_barrier_ev": 0.134, "insulator_gap_ev": 0.101, "density_g_cm3": 0.047, "optical_permittivity": 0.054}, "partly_crystallised_but_counted_with_the_rest": {"stacks": "0 of 10", "cells_of_the_glass": "0 of 6"}, "definitions": "The barrier for holes is the channel's valence edge less the insulator's, and that for electrons is the insulator's conduction edge less the channel's. By our own rule, the glass's valence edge passes over one filled level for every 20 anions, which in oxides usually puts it 0.2 to 0.7 eV under the highest, and with nitrogen can put it further. Its conduction edge passes over up to as many empty levels that are spread over fewer than ten atoms.", "run_times": ["r²SCAN and HSE06 on the channel's crystal in our DFT code (4 atoms): 11 s on 16 vCPUs (Intel Xeon).", "melt, quench and vibrations of the glass with PET-MAD, 6 runs (112 atoms): 1,580 to 2,376 s each on 4 vCPUs (AMD EPYC, Intel Xeon).", "r²SCAN relaxation of the glass in our DFT code, 6 runs (112 atoms): 109 to 357 s each on 16 vCPUs (AMD EPYC, Intel Xeon).", "levels of the glass in our DFT code, once with HSE06 and twice with dielectric-dependent PBE0, 6 runs (112 atoms): 243 to 431 s each on 16 vCPUs (AMD EPYC, Intel Xeon).", "melt and quench of the insulator on the channel with PET-MAD, 10 runs (300 atoms): 1,520 to 2,464 s each on 16 vCPUs (AMD EPYC).", "r²SCAN relaxation of the stack in our DFT code, 10 runs (390 atoms): 380 to 818 s each on 16 vCPUs (AMD EPYC, Intel Xeon)."]}